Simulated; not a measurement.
{"material": "Cmcm BaPd(010) on P6₃/mmc PtSn(10-11)", "family": "joints between two conductors", "design": {"substrate": "PtSn", "film": "BaPd", "fit": 1}, "method": "One abrupt interface between two stoichiometric slabs in vacuum, at 0 K, with the film strained to the substrate. Indices are on the axes of each space group's standard setting. Each crystal was relaxed beforehand in r²SCAN+rVV10 in VASP. The learned potential PET-MAD ranked its faces and endings, and with D3 chose the arrangement, and but for magnetic metals and some other magnets set the film's thinning and inner displacements and each slab's far face, which DFT holds as they are. r²SCAN+rVV10 in our DFT code (PAW, 480 eV, dipole correction) relaxed up to 6 Å on each side of the interface, and the same atoms of each slab alone, for up to three pairs of endings. The values are those of the pair with the highest work of separation less the cost of its two cuts, which is the potential's less what the bare slabs gain in DFT.", "check_against_measurements": {"summary": "The works were compared with published values for 30 pairs. The 6 pairs of solid elements, whose values rest on estimated surface energies, were 0.27 J/m² off (root mean square), but the 24 of a metal on a carbide, nitride or boride, mostly measured as liquid drops and then raised by 28% (the median by which the solid metals' calculated surface energies exceed their liquids' measured surface tensions), were 1.3 J/m² too high on average, and their differences hardly beat predicting none (1.15 against 1.26 J/m²). The work functions of 41 faces, nearly all of elements, were 0.31 eV off, and 0.11 eV too low on average. Works between other compounds, and the distance, are unchecked. About a fifth of the library was added after this comparison: most of its magnets, ordered alloys and semimetals, every crystal of over 24 atoms, and those with Pr, Nd or a noble gas.", "properties": {"work of separation": {"bar": "missed, with an error in a change of 1.18 J/m², against a bar of 0.45 and 1.44 for predicting no change", "least_change_taken_as_resolved": "1.45 J/m²"}, "contact potential": {"bar": "missed, with an error in a change of 0.41 eV, against a bar of 0.30 and 0.82 for predicting no change", "least_change_taken_as_resolved": "0.45 eV"}}}, "warnings": ["Nothing tests how far the two crystals would react in time, or whether this interface could be grown. Other faces, endings or oxygen contents can give very different values."], "substrate": {"formula": "PtSn", "space_group": "P6_3/mmc", "lattice_lengths_A": [4.128, 4.128, 5.466], "face": "(10-11)", "cells_in_the_ending": 1, "outer_planes_before_relaxing": "Pt, PtSn at 1.4 Å, Sn at 1.7 Å, Pt at 3.0 Å", "on_the_relaxed_bare_face": "each element's outermost atom lies at a depth of 0.0 Å for Pt and 0.8 Å for Sn", "bare_work_function_eV": 4.91}, "film": {"formula": "BaPd", "space_group": "Cmcm", "lattice_lengths_A": [4.395, 11.812, 4.611], "face": "(010)", "cells_in_the_ending": 1, "outer_planes_before_relaxing": "Ba, Pd at 0.8 Å, Pd at 2.5 Å", "on_the_relaxed_bare_face": "each element's outermost atom lies at a depth of 0.0 Å for Ba and 1.0 Å for Pd", "note": "The lattice lengths are the unstrained crystal's, and the bare levels the strained film's.", "bare_work_function_eV": 2.2}, "fit": "4 cells of BaPd(010) on 3 of PtSn(10-11), with [001] along [1-10-1], in 80.9 Å² and 80 atoms; the film is strained by +3.5% and −3.6% in the plane and +0.5% along its normal", "values": {"work_of_separation_J_per_m2": 1.68, "shortest_distance_across_A": 2.78, "contact_potential_eV": -2.72}, "standard_errors": {}, "definitions": {"work_of_separation_J_per_m2": "The energy to part the interface into two relaxed slabs, with the film still strained.", "shortest_distance_across_A": "The shortest distance between an atom of the substrate and one of the film.", "contact_potential_eV": "The film's work function less the substrate's, on the bare faces that join."}, "search": ["the learned potential PET-MAD, with D3's dispersion, relaxed 32 placings of 2 pairs of endings, and has a work of separation of 1.85 J/m² for this one", "PtSn ends, before relaxing and in one cell of its face, in Pt, PtSn at 1.4 Å, Sn at 1.7 Å, Pt at 3.0 Å", "BaPd ends, before relaxing and in one cell of its face, in Ba, Pd at 0.8 Å, Pd at 2.5 Å"], "other_endings": ["in the same DFT with PtSn ending in PtSn, Sn at 0.5 Å, Pt at 1.7 Å, PtSn at 3.1 Å, which ranks 0.44 J/m² behind: contact potential −2.37 eV and work of separation 1.24 J/m², with a bare work function of 4.56 eV for PtSn and Pd–Sn nearest across (its joined cell's furthest atom, of Pd, moved 0.97 Å)"], "bonding": "shortest distance across 2.78 Å (Pd–Pt, the film's atom first); contacts within 1.17 times their covalent radii and 0.7 Å of both atoms' shortest: Pd–Pt 6.2 per nm² at 2.78–3.14 Å, Ba–Pt 11.1 per nm² at 2.91–3.64 Å, Ba–Sn 4.9 per nm² at 3.41–3.76 Å", "structure": {"cell_A": [[-6.192, -6.532, 0.0], [6.192, -6.532, 0.0], [0.0, 0.0, 34.56]], "symbols": "Sn Pt Sn Pt Sn Pt Sn Pt Sn Pt Sn Pt Sn Pt Sn Pt Sn Pt Sn Pt Sn Pt Sn Pt Sn Pt Sn Pt Sn Pt Sn Pt Sn Pt Sn Pt Sn Pt Sn Pt Sn Pt Sn Pt Sn Pt Sn Pt Ba Pd Pd Ba Ba Pd Pd Ba Ba Pd Pd Ba Ba Pd Pd Ba Ba Pd Pd Ba Ba Pd Pd Ba Ba Pd Pd Ba Ba Pd Pd Ba", "substrate_atoms": 48, "positions_from_the_learned_potential_A": [[0.0, -5.2, 6.6], [-2.06, -3.42, 6.91], [0.0, -1.78, 7.04], [-2.07, -5.9, 8.24], [-2.06, -3.42, 9.55], [0.0, -1.6, 9.82], [0.0, -6.34, 10.02], [0.0, -3.91, 11.29], [0.01, -1.47, 12.56], [-0.01, -6.23, 12.7], [-2.07, -4.41, 13.08], [4.12, -8.52, 14.3], [-0.04, -5.93, 15.29], [-2.08, -4.22, 15.98], [0.01, -2.51, 15.97], [-1.74, -6.65, 17.17], [4.13, -5.2, 6.6], [2.07, -3.42, 6.91], [-2.06, -8.31, 7.04], [2.06, -5.9, 8.24], [2.07, -3.42, 9.55], [-2.06, -8.13, 9.82], [4.13, -6.34, 10.02], [-2.06, -10.44, 11.29], [-2.09, -8.01, 12.53], [4.12, -6.21, 12.81], [2.07, -4.41, 13.03], [-4.11, -8.5, 14.3], [4.06, -6.11, 15.6], [2.08, -4.26, 15.8], [-1.96, -9.06, 15.94], [1.77, -6.75, 16.98], [-4.12, -5.2, 6.6], [0.01, -9.96, 6.91], [2.07, -8.31, 7.04], [-0.0, -12.43, 8.24], [0.0, -9.95, 9.55], [2.07, -8.13, 9.82], [-4.13, -6.34, 10.02], [2.06, -10.44, 11.29], [2.09, -8.0, 12.53], [-4.11, -6.2, 12.82], [0.0, -10.99, 12.95], [0.0, -8.57, 14.17], [-4.03, -6.1, 15.63], [-0.01, -10.94, 15.65], [1.98, -9.14, 15.92], [0.02, -0.22, 17.19], [-2.88, -4.53, 27.96], [-2.88, -7.8, 26.97], [-1.34, -6.17, 25.45], [-4.43, -6.17, 24.62], [-1.35, -6.19, 21.9], [-4.35, -5.97, 21.21], [-2.75, -4.85, 19.18], [0.21, -10.74, 18.82], [0.22, -1.27, 27.96], [0.22, -4.54, 26.97], [1.76, -2.9, 25.45], [-1.34, -2.91, 24.62], [1.66, -2.84, 22.25], [-1.39, -3.1, 21.24], [0.1, -1.11, 19.91], [3.59, -8.04, 18.83], [0.22, -7.8, 27.96], [0.22, -11.07, 26.97], [1.76, -9.43, 25.45], [-1.34, -9.44, 24.62], [1.8, -9.47, 22.06], [-1.17, -9.17, 21.2], [0.06, -7.67, 19.11], [-3.42, -8.19, 18.9], [3.31, -4.53, 27.96], [3.31, -7.8, 26.97], [4.86, -6.17, 25.45], [1.76, -6.17, 24.62], [4.9, -6.22, 22.19], [1.6, -6.55, 21.12], [3.27, -4.56, 20.53], [0.33, -4.59, 18.77]], "relaxed_positions_A": [[0.0, -5.2, 6.6], [-2.06, -3.42, 6.91], [0.0, -1.78, 7.04], [-2.07, -5.9, 8.24], [-2.06, -3.42, 9.55], [0.0, -1.6, 9.82], [0.0, -6.34, 10.02], [0.0, -3.91, 11.29], [0.01, -1.47, 12.57], [-0.01, -6.23, 12.69], [-2.08, -4.4, 13.07], [4.12, -8.54, 14.31], [-0.05, -5.86, 15.26], [-2.09, -4.22, 16.07], [0.01, -2.52, 15.96], [-1.67, -6.7, 17.13], [4.13, -5.2, 6.6], [2.07, -3.42, 6.91], [-2.06, -8.31, 7.04], [2.06, -5.9, 8.24], [2.07, -3.42, 9.55], [-2.06, -8.13, 9.82], [4.13, -6.34, 10.02], [-2.06, -10.44, 11.29], [-2.1, -8.01, 12.53], [4.12, -6.21, 12.82], [2.08, -4.39, 13.04], [-4.1, -8.5, 14.3], [4.04, -6.13, 15.62], [2.11, -4.26, 15.83], [-1.93, -9.09, 15.91], [1.72, -6.77, 16.93], [-4.12, -5.2, 6.6], [0.01, -9.96, 6.91], [2.07, -8.31, 7.04], [-0.0, -12.43, 8.24], [0.0, -9.95, 9.55], [2.07, -8.13, 9.82], [-4.13, -6.34, 10.02], [2.06, -10.44, 11.29], [2.1, -8.0, 12.53], [-4.11, -6.19, 12.82], [-0.0, -10.99, 12.92], [0.01, -8.57, 14.14], [-3.99, -6.11, 15.65], [-0.0, -11.0, 15.59], [1.95, -9.17, 15.91], [0.03, -0.23, 17.16], [-2.88, -4.55, 28.02], [-2.88, -7.82, 27.03], [-1.33, -6.18, 25.5], [-4.43, -6.18, 24.67], [-1.37, -6.15, 21.9], [-4.35, -5.98, 21.14], [-2.82, -4.94, 19.03], [0.13, -10.75, 18.77], [0.22, -1.28, 28.02], [0.22, -4.55, 27.03], [1.76, -2.91, 25.5], [-1.33, -2.92, 24.67], [1.7, -2.81, 22.28], [-1.3, -3.0, 21.33], [0.11, -1.08, 19.81], [3.56, -8.09, 18.84], [0.22, -7.81, 28.02], [0.22, -11.08, 27.03], [1.76, -9.44, 25.5], [-1.33, -9.45, 24.67], [1.81, -9.52, 22.07], [-1.18, -9.16, 21.18], [0.09, -7.67, 19.12], [-3.43, -8.25, 18.86], [3.32, -4.55, 28.02], [3.32, -7.82, 27.03], [4.86, -6.18, 25.5], [1.76, -6.18, 24.67], [4.9, -6.25, 22.21], [1.62, -6.56, 21.14], [3.26, -4.56, 20.54], [0.3, -4.59, 18.78]], "largest_force_eV_per_A": 0.043}, "run_times": ["structure search with the learned potential PET-MAD and D3 (80 atoms): 182 s on 16 vCPUs (AMD EPYC).", "r²SCAN+rVV10 relaxation of a slab in our DFT code, 2 runs (32 to 80 atoms): 55 to 814 s each on 16 vCPUs (AMD EPYC).", "r²SCAN+rVV10 single point of a slab in our DFT code, 2 runs (32 to 80 atoms): 196 to 606 s each on 16 vCPUs (AMD EPYC, Intel Xeon).", "r²SCAN+rVV10 relaxation of a slab in our DFT code, 3 runs (48 to 80 atoms): 39 to 141 s each on 16 vCPUs (AMD EPYC).", "r²SCAN+rVV10 single point of a slab in our DFT code, 3 runs (48 to 80 atoms): 57 to 411 s each on 16 vCPUs (AMD EPYC)."]}